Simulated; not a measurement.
{"formula": "Zr3Sn", "space_group": "Pm-3n", "property": "a calculation that gave no result", "of": {"calculation": "magnetocrystalline anisotropy", "settings": {"functional": "r2SCAN", "self-consistent": false}}, "method": {"name": "magnetocrystalline anisotropy, for the crystal as relaxed in r²SCAN", "program": "dft"}, "caution": "The crystal's structure or ground state is in some doubt; see the notes after the results.", "structure": {"cell": {"a": 5.637}, "sites": [["Zr", "6c", 0.25, 0, 0.5], ["Sn", "2a", 0, 0, 0]], "relaxed_in": "r²SCAN", "starting_structure": "a calculated one from the Materials Project"}, "ground_state": {"method": "r²SCAN", "program": "dft", "energy_above_hull_meV_per_atom": 24, "magnetic_order": "ferromagnetic"}, "notes_on_the_results": {"notes": ["No orbital moments are given, since the spins' response to spin–orbit coupling could not be solved. By its cubic symmetry the crystal has no anisotropy of second order.", "The remaining notes are on the crystal's structure and ground state.", "DFT often gives a metal weak moments that the real one lacks, so this one's may not be real."]}, "run_times": {"this_calculation": ["r²SCAN single point with force-theorem magnetic anisotropy, stopped by an error (8 atoms, 256 k-points, spin-polarised): 13 s on 16 vCPUs (AMD EPYC)."]}}